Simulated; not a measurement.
{"formula": "YZr2N3", "space_group": "I4/mmm", "property": "band gap", "method": {"name": "HSE06, without phonons or spin–orbit coupling", "program": "dft", "known_error": "In our tests HSE06 closed several narrow gaps, of up to 0.3 eV, and an optical one of 0.75 eV. A zero can also be false where the real crystal has a lower symmetry."}, "notes": ["The calculation keeps the crystal's symmetry, so it could miss a gap that needs orbitals or charges to order, or atoms to pair."], "values": {"band_gap_eV": 0.0}, "structure": {"cell": {"a": 3.313, "c": 13.997}, "sites": [["Y", "2a", 0, 0, 0], ["Zr", "4e", 0, 0, 0.332], ["N", "2b", 0, 0, 0.5], ["N", "4e", 0, 0, 0.1712]], "relaxed_in": "r²SCAN", "starting_structure": "a calculated one from the Alexandria database"}, "ground_state": {"method": "r²SCAN", "program": "dft", "energy_above_hull_meV_per_atom": 46, "band_gap_eV": 0.0, "magnetic_order": "none"}, "run_times": {"this_property": ["HSE06 single point with band energies (6 atoms, 243 k-points, bands at 6 k-points): 67 s on 16 vCPUs (AMD EPYC)."]}}